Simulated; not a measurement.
{"formula": "BN", "space_group": "F-43m", "property": "the electronic and static permittivities, Born charges and optical vibrations at Γ", "method": {"name": "the dielectric response, starting from the crystal as relaxed in HSEsol", "program": "our DFT code", "run_in": "HSEsol", "as_run": ["Our DFT code calculated the response to a field and the vibrations at Γ by perturbation theory in HSEsol, for the relaxed crystal."], "by_quantity": ["birefringence: HSEsol, of the electrons alone, at long wavelengths; in size", "refractive index: HSEsol, of the electrons alone, at long wavelengths"], "in_general": "Perturbation theory gives the electronic permittivity and, except in most magnets, the Born charges. Where it can't take the ground state's functional, another stands in. Harmonic vibrations give the ions' part. Against measurements, r²SCAN's electronic permittivity was typically 5% off (HSE06's 2%), at worst 31% high or 66% low, and the top frequency 3%. Across 120 crystals, r²SCAN's static permittivity was typically 4% off below 20, and 21% above. Our DFT code gives the electrons' response and force constants. A repeat uses VASP. Our own scripts take slopes where runs give only forces or Berry phases, impose symmetry and sum rules, find the modes, and apply Gonze and Lee's formulas."}, "notes": ["Our DFT code calculated the response to a field and the vibrations at Γ by perturbation theory in HSEsol, for the relaxed crystal."], "structure": {"cell": {"a": 3.584}, "sites": [["B", "4a", 0, 0, 0], ["N", "4c", 0.25, 0.25, 0.25]], "relaxed_in": "HSEsol", "starting_structure": "a measured one from the Crystallography Open Database"}, "values": {"electronic_permittivity": 4.4, "static_permittivity": 6.6, "refractive_index": 2.097, "birefringence": 0, "lowest_optical_vibration_at_Γ_in_cm⁻¹": 1094, "highest_vibration_at_Γ_without_the_longitudinal_shift_in_cm⁻¹": 1094, "highest_vibration_at_Γ_with_the_longitudinal_shift_in_cm⁻¹": 1342}, "notes_on_the_results": {"notes": ["Electronic permittivity ε∞, with the ions held: 4.40. Well below the gap and above the vibrations, the mean gives a refractive index of 2.097.", "Born charges in e, as means over directions: B +1.95, N −1.95.", "Static permittivity, with the ions free and the cell held: 6.61. The ions' part comes from the vibration at 1094 cm⁻¹, whose kinetic energy is 56% B and 44% N.", "Optical vibrations at Γ, without the longitudinal shift, in cm⁻¹: 1094* (×3). Those marked * are infrared-active. With the field that a long polar wave brings, the highest frequency in any direction is 1342 cm⁻¹."]}, "run_times": {"this_calculation": ["Our DFT code, HSEsol DFPT Γ-point phonons with their ground state (2 atoms, 9×9×9 k-mesh): 24 s on 16 vCPUs (Intel Xeon).", "Our DFT code, HSEsol single point (2 atoms, 6×6×6 k-mesh): 2 s on 16 vCPUs (Intel Xeon).", "Our DFT code, HSEsol DFPT permittivity and Born charges with their ground state (2 atoms, 6×6×6 k-mesh, 6×6×6 k-mesh for the field's response in a reduced basis, 5×5×5 k-mesh for the exact exchange in that response): 9 s on 16 vCPUs (Intel Xeon).", "Together these used 9.3 vCPU-minutes."]}}